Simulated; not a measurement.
{"formula": "EuCl3", "space_group": "P2_1/m", "property": "phonon spectrum", "method": {"name": "harmonic phonons by finite displacements in r²SCAN+rVV10", "program": "The DFT code for the forces and phonopy 4.13 for the interpolation, with our own scripts for the force constants and sums", "known_error": "In our tests on crystals that r²SCAN makes magnetic metals, the highest optical frequency at Γ, without any longitudinal shift, was typically 4% from the measured one and at worst 19% (12 crystals), but it gave a stable ferromagnet (hcp Co) a large imaginary mode in two programs."}, "notes": ["The force constants are from frozen waves at 8 distinct wavevectors, on a superlattice that is at least 8 Å across. The softest waves were calculated again with more k-points.", "The band gap in r²SCAN+rVV10 is too small for Born charges, so the LO–TO splitting is left out near Γ, and the top of each band of modes may be too low. So may the highest frequency, and any gap between the bands may be too wide or not be real.", "On a superlattice under 10 Å across the displacements may be off by 5% or more, since it has few of the long waves on which they rest.", "The sums over the modes are given whether or not the crystal survives to each temperature, and leave out anharmonicity, thermal expansion and the spins' part.", "The k-points can move a metal's low modes far: in our tests a denser mesh raised one by half in one metal, and made a large imaginary one real in another.", "An instability that the Fermi surface causes between the calculated wavevectors could be missed, as could a weak one to a uniform strain.", "The Debye temperature is that of a Debye spectrum with the same mean frequency, and can lie far from the usual one, which rests on the sound waves.", "The dispersion's lines are in the reciprocal axes of the conventional cell, and run from Γ up to the wave that doubles the primitive cell. A point with * is interpolated, which is least sure for the lowest branches, and can make a real mode imaginary. On a superlattice under 10 Å across, a low mode with * can be off by half or more, as one was in our test of HfVGe. Without the LO–TO splitting, its longitudinal modes may be too low at ζ = 0, and any interpolated point is less sure.", "Wavevectors q are in the reciprocal axes of the conventional cell.", "The remaining notes are on the crystal's structure and ground state.", "r²SCAN puts Eu's filled 4f levels too high, which narrows the gap of a compound of divalent Eu or closes it, and its volume can be 5% too small. It also binds trivalent Eu too weakly, by about 0.6 eV for each Eu atom beyond its usual error, in our test against measurement.", "Beside the open 4f shell of trivalent Ce, Eu or Yb, the gap in r²SCAN+rVV10 usually opens at the 4f levels, and was 4 to 8 times too narrow in our tests on five oxides.", "r²SCAN+rVV10 can choose the wrong magnetic order, or give one to a crystal that really has none."], "caution": "Some of these results are doubtful; see the notes after them.", "values": {"has_imaginary_modes": false, "highest_frequency_cm-1": 241, "optical_frequencies_at_gamma_cm-1": [78, 84, 85, 118, 143, 150, 152, 159, 166, 167, 169, 175, 178, 182, 189, 192, 206, 212, 217, 218, 240], "frequencies_at_zone_boundary_cm-1": {"q = (0, 0, 1/2)": [30, 50, 68, 72, 76, 79, 128, 130, 139, 144, 151, 156, 158, 163, 178, 185, 187, 196, 201, 202, 209, 214, 233, 238], "q = (1/2, 0, 1/2)": [32, 51, 67, 71, 78, 79, 128, 134, 145, 147, 148, 150, 152, 170, 175, 187, 187, 192, 201, 203, 207, 217, 235, 237], "q = (1/2, 0, 0)": [32, 53, 67, 72, 77, 81, 128, 131, 138, 147, 150, 152, 154, 165, 176, 185, 192, 194, 198, 201, 209, 215, 235, 238], "q = (1/2, 1/2, 0)": [60, 60, 75, 75, 104, 104, 117, 117, 127, 127, 144, 144, 169, 169, 179, 179, 185, 185, 210, 210, 224, 224, 232, 232], "q = (1/2, 1/2, 1/2)": [63, 63, 73, 73, 101, 101, 120, 120, 126, 126, 143, 143, 167, 167, 177, 177, 191, 191, 209, 209, 221, 221, 235, 235], "q = (0, 1/2, 1/2)": [64, 64, 73, 73, 102, 102, 118, 118, 129, 129, 142, 142, 167, 167, 175, 175, 190, 190, 212, 212, 220, 220, 234, 234], "q = (0, 1/2, 0)": [72, 72, 76, 76, 107, 107, 125, 125, 127, 127, 155, 155, 158, 158, 160, 160, 176, 176, 224, 224, 225, 225, 230, 230]}, "dispersion_cm-1": {"(ζ, 0, 0)": {"ζ = 0": [0, 0, 0, 78, 84, 85, 118, 143, 150, 152, 159, 166, 167, 169, 175, 178, 182, 189, 192, 206, 212, 217, 218, 240], "ζ = 1/8*": [12, 16, 23, 78, 83, 85, 119, 142, 149, 151, 156, 162, 167, 170, 174, 179, 184, 188, 193, 206, 214, 216, 218, 240], "ζ = 1/4*": [23, 32, 44, 76, 82, 84, 121, 141, 144, 149, 152, 157, 160, 173, 175, 181, 186, 188, 196, 205, 215, 215, 222, 241], "ζ = 3/8*": [30, 46, 62, 71, 80, 82, 125, 137, 139, 148, 149, 153, 155, 169, 176, 182, 191, 194, 196, 202, 211, 215, 230, 240], "ζ = 1/2": [32, 53, 67, 72, 77, 81, 128, 131, 138, 147, 150, 152, 154, 165, 176, 185, 192, 194, 198, 201, 209, 215, 235, 238]}, "(0, ζ, 0)": {"ζ = 0": [0, 0, 0, 78, 84, 85, 118, 143, 150, 152, 159, 166, 167, 169, 175, 178, 182, 189, 192, 206, 212, 217, 218, 240], "ζ = 1/8*": [23, 24, 40, 83, 84, 86, 123, 143, 146, 149, 149, 152, 166, 172, 173, 175, 181, 200, 202, 206, 214, 215, 218, 239], "ζ = 1/4*": [44, 45, 75, 83, 87, 92, 134, 135, 136, 139, 141, 146, 156, 163, 173, 175, 180, 204, 209, 212, 216, 219, 223, 236], "ζ = 3/8*": [60, 63, 80, 85, 99, 102, 125, 127, 130, 133, 150, 150, 153, 158, 166, 168, 176, 190, 216, 221, 224, 226, 228, 231], "ζ = 1/2": [72, 72, 76, 76, 107, 107, 125, 125, 127, 127, 155, 155, 158, 158, 160, 160, 176, 176, 224, 224, 225, 225, 230, 230]}, "(0, 0, ζ)": {"ζ = 0": [0, 0, 0, 78, 84, 85, 118, 143, 150, 152, 159, 166, 167, 169, 175, 178, 182, 189, 192, 206, 212, 217, 218, 240], "ζ = 1/8*": [11, 16, 22, 78, 84, 85, 119, 142, 148, 151, 156, 164, 168, 169, 175, 177, 185, 186, 195, 205, 213, 218, 219, 240], "ζ = 1/4*": [21, 31, 43, 75, 81, 84, 121, 141, 143, 150, 150, 161, 161, 171, 176, 181, 182, 191, 198, 203, 213, 215, 224, 240], "ζ = 3/8*": [28, 44, 61, 71, 79, 81, 124, 135, 140, 146, 151, 157, 159, 167, 177, 184, 184, 198, 198, 201, 212, 214, 230, 239], "ζ = 1/2": [30, 50, 68, 72, 76, 79, 128, 130, 139, 144, 151, 156, 158, 163, 178, 185, 187, 196, 201, 202, 209, 214, 233, 238]}}, "density_of_states": {"bin_width_cm-1": 20, "percent_of_modes": [0, 2, 5, 10, 7, 3, 12, 14, 13, 11, 10, 13, 0]}, "mean_frequency_cm-1": 151, "mean_frequency_by_element_cm-1": {"Eu": 93, "Cl": 170}, "debye_temperature_of_the_mean_frequency_K": 289, "widest_gap_cm-1": 0, "zero_point_energy_meV_per_atom": 28.0, "vibrational_free_energy_meV_per_atom": {"50 K": 27, "100 K": 23, "200 K": 2, "298 K": -30, "600 K": -172, "1000 K": -419}, "vibrational_entropy_J_per_K_mol_atoms": {"50 K": 4.1, "100 K": 12.7, "200 K": 26.6, "298 K": 35.9, "600 K": 52.9, "1000 K": 65.5}, "isochoric_heat_capacity_J_per_K_mol_atoms": {"50 K": 7.9, "100 K": 16.9, "200 K": 22.4, "298 K": 23.7, "600 K": 24.6, "1000 K": 24.8}, "isochoric_specific_heat_at_298_K_J_per_g_K": 0.368, "mean_on_site_force_constant_N_per_m": {"Eu": 93, "Cl": 65}, "rms_displacement_along_one_axis_at_298_K_Å": {"Eu": 0.106, "Cl": 0.117}, "rms_displacement_along_one_axis_at_0_K_Å": {"Eu": 0.039, "Cl": 0.057}, "rms_displacement_by_axis_at_298_K_Å": {"Eu": {"a": 0.113, "b": 0.095, "c": 0.109}, "Cl": {"a": 0.117, "b": 0.116, "c": 0.116}}}, "measured": ["Measured on EuCl3 (P63/m): heat capacity 96.7 J/(mol K).", "Measured on EuCl3 (P63/m): heat capacity 25.57 cal/(mol K) (298.15 K, adiabatic calorimetry).", "Measured on EuCl3 (P63/m): standard entropy 34.43 cal/(mol K) (298.15 K, cryogenic heat-capacity calorimetry).", "Measured on EuCl3 (hexagonal, P63/m): standard entropy 144.1 J/(mol K) (298 K)."], "structure": {"cell": {"a": 7.279, "b": 4.193, "c": 7.412, "beta": 119.69}, "sites": [["Eu", "2e", 0.1658, 0.25, 0.3297], ["Cl", "2e", 0.1155, 0.25, 0.9136], ["Cl", "2e", 0.579, 0.25, 0.6988], ["Cl", "2e", 0.8055, 0.25, 0.3939]], "relaxed_in": "r²SCAN+rVV10", "starting_structure": "a calculated one from the Materials Project"}, "ground_state": {"method": "r²SCAN+rVV10", "program": "dft", "energy_above_hull_meV_per_atom": 31, "magnetic_order": "ferromagnetic"}, "notes_on_the_results": {"notes": ["With so small a gap the electrons are smeared by 0.15 eV, as a metal's are, which can put some of them across it.", "The zone's boundary is listed only where a wave doubles the cell. The softest mode there has 65% of its kinetic energy on Eu and 35% on Cl, and moves the atoms mostly along a.", "The spectrum has no gap wider than 6 cm⁻¹.", "It's calculated as a metal, without LO–TO splitting, so if the real crystal has a gap, the top of each band of modes may be too low.", "The forces are those of its calculated ferromagnetic order at 0 K.", "The remaining notes are on the crystal's structure and ground state.", "Its Eu has a moment of about 6 μB, which marks it as trivalent, or nearly so. The real trivalent ion has no moment in its ground state, since its orbital moment, which is left out here, cancels its spin. r²SCAN+rVV10 also puts its one empty majority-spin 4f level at or just above the Fermi level, which closes any real gap or makes it far too narrow."]}, "run_times": {"this_property": ["r²SCAN+rVV10 single point, 74 runs (spin-polarised): from 26 s (8 atoms, 480 k-points) to 3.6 min (16 atoms, 576 k-points) on 16 vCPUs (AMD EPYC), summing to 2.0 h.", "phonopy, phonon spectrum and thermal properties from given force constants (8 atoms): 2 s on 4 vCPUs (AMD EPYC).", "phonopy, phonon density of states from given force constants (8 atoms): 2 s on 4 vCPUs (AMD EPYC).", "phonopy, phonon dispersion from given force constants (8 atoms): 1 s on 4 vCPUs (AMD EPYC).", "Together these used 32 vCPU-hours."]}}